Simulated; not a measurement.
{"formula": "BaCeO2I", "space_group": "Cmcm", "property": "magnetic ground state among collinear orders", "method": {"name": "r²SCAN+U (U = 1 eV on Ce)", "program": "dft", "known_error": "On oxides and halides of Ce and uranium we have tested it on only two measured magnets, which are too few to give its error."}, "notes": ["The moments are spins alone, and a site's is that within a sphere whose radius is about 0.4 of its atom's shortest bond.", "The values with spin–orbit coupling rest on a further run, with no atom moved and the spins started along c. All the others leave it out. A small change in Ce's spin doesn't show that the coupling matters little.", "In our tests on UO₂, CeO₂ and CeF₃, the gap in r²SCAN+U was about 1 to 3 eV too narrow (against the measured gaps in Chen and Kaltsoyannis, J. Phys. Chem. C 126, 11426, 2022; Lukens et al., Chemical Science, 2023; and Itoh et al., Journal of Luminescence, 2009)."], "caution": "Some of these results are doubtful; see the notes after them.", "values": {"magnetic_order": "antiferromagnetic", "kind_of_order_is_decided_in_this_method": false, "net_moment_μB_per_formula_unit": 0.0, "site_moments_μB": {"Ce": [0.92, -0.92]}, "with_spin_orbit": {"sizes_of_spin_moments_μB": {"Ce": 0.91}}, "without_it_on_the_same_k_points": {"sizes_of_spin_moments_μB": {"Ce": 0.92}}, "list_of_orders": [{"order": "the ground state's order (spins opposed in all of the Ce–Ce pairs at 3.60 Å, none at 6.18 Å and all at 6.69 Å)", "energy_meV_per_magnetic_atom": -0.3}, {"order": "spins opposed in all of the Ce–Ce pairs at 3.60 Å, all at 6.18 Å and half at 6.69 Å", "energy_meV_per_magnetic_atom": -0.3}, {"order": "spins opposed in all of the Ce–Ce pairs at 3.60 Å, none at 6.18 Å and none at 6.69 Å", "energy_meV_per_magnetic_atom": -0.2}, {"order": "spins opposed in half of the Ce–Ce pairs at 3.60 Å, all at 6.18 Å and half at 6.69 Å", "energy_meV_per_magnetic_atom": -0.2}, {"order": "parallel spins", "energy_meV_per_magnetic_atom": 0}]}, "structure": {"cell": {"a": 6.178, "b": 14.094, "c": 6.062}, "sites": [["Ba", "4c", 0, 0.092, 0.25], ["Ce", "4c", 0, 0.4309, 0.25], ["O", "8e", 0.2721, 0, 0], ["I", "4c", 0, 0.7513, 0.25]], "relaxed_in": "r²SCAN+U (U = 1 eV on Ce)", "starting_structure": "a calculated one from the Alexandria database"}, "ground_state": {"method": "r²SCAN+U", "program": "dft", "energy_above_hull_meV_per_atom": 33}, "notes_on_the_results": {"notes": ["By their coarse meshes of k-points, the list's energies can be several meV off.", "The lowest orders that were compared lie within 1 meV per magnetic atom of each other, so in this method the crystal would order only below about 10 K, if at all, unless other pairs of spins couple more strongly.", "The magnetic order is undecided, since the lowest states are too close to rank with confidence. One of them has a net moment of 1.0 μB per formula unit, and the values are for another. Spins are opposed in all of the Ce–Ce pairs at 3.60 Å. The spins form alternating (001) layers, 3.0 Å apart.", "This is the lowest state found from nine collinear starts. The list's distances and energies, per Ce, are from rougher runs with fewer k-points, on the structure relaxed from parallel spins. With the full k-points, and relaxed only where that promised a gain, this state lies 0.3 meV per Ce below parallel spins. Relaxing this order promised next to no gain, so its structure is the one to which the parallel start relaxed. The gap depends on the order: in r²SCAN+U and on the same k-points, another state, with a net moment of 1.0 μB per formula unit, has a gap that is 0.07 eV narrower. The list leaves out further states, from −0.1 up.", "The electrons with a U may settle in several states, and this is the lowest that a search found in this cell. The moment on Ce is the spin alone, without the orbital moment, which opposes the spin and is usually larger. A run that starts from free atoms' orbitals, with high parallel spins, ends instead in another insulating state. That lies 12 meV per atom above the lowest state that a search of the orbitals finds, with both on a starting guess that a learned potential had relaxed and DFT hadn't."]}}